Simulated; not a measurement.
{"formula": "AlN", "space_group": "F-43m", "property": "refractive index and optical absorption", "method": {"name": "r²SCAN by independent particles, moved to HSE06's gap, without excitons, local fields, phonons or spin–orbit coupling", "program": "dft", "known_error": "In our tests on 54 crystals with direct gaps over 1.2 eV, it missed the refractive index measured below the gap by 3% on average, while Abbe numbers were about a quarter too high, and absorption near the edge was often only half the measured."}, "notes": ["The remaining notes are on the crystal's structure and ground state.", "The gap in r²SCAN is typically 20 to 30% too narrow, by our tests."], "caution": "The crystal's structure or ground state is in some doubt; see the notes after the results.", "values": {"refractive_index_at_long_wavelengths": 2.01, "electronic_permittivity": 4.03, "refractive_index_at_589_nm": 2.04, "abbe_number": 42, "onset_of_direct_absorption_at_1_per_μm_eV": 5.56, "onset_above_band_gap_eV": 1.01, "onset_of_direct_absorption_at_10_per_μm_eV": 6.37, "direct_absorption_at_589_nm_per_μm": 0, "efficiency_of_an_ideal_solar_cell_0.5_μm_thick_by_direct_absorption_percent": 0.0}, "measured": ["Measured: electronic permittivity 4.2 (zinc blende).", "Measured on AlN (P63mc): refractive index 2.15 (at 413.3 nm).", "Measured on AlN (phase not stated): refractive index 2.2 (visible light).", "Measured on AlN (wurtzite, P63mc): refractive index 2.15 (300 K, infrared)."], "structure": {"cell": {"a": 4.37}, "sites": [["Al", "4a", 0, 0, 0], ["N", "4c", 0.25, 0.25, 0.25]], "relaxed_in": "r²SCAN", "starting_structure": "a calculated one from the Materials Cloud three-dimensional crystals database, as copied in the data set Massive Atomic Diversity"}, "ground_state": {"method": "r²SCAN", "program": "dft", "energy_above_hull_meV_per_atom": 24, "magnetic_order": "none"}, "notes_on_the_results": {"notes": ["Every transition is moved up by 0.71 eV, which makes the least direct gap 5.55 eV, as in HSE06. The band gap in HSE06 is 4.55 eV, and without phonons nothing is absorbed between the two.", "The transition across r²SCAN's least direct gap, at Γ, is allowed: its Kane energy 2|p|²/m is 14 eV, as a mean over polarisations. That is summed over the 3 transitions within about 0.03 eV of the lowest.", "Up to 13 eV, the mean ε₂, smoothed, has peaks of 7.8 at 9.4 eV and 4.5 at 11.4 eV.", "The onsets share the error of HSE06's gap. In our tests on crystals other than halides to which it gave 4 to 6 eV, HSE06 missed 14 measured band gaps by 0.4 eV on average, nearly always too narrow, and 28 edges of absorption by as much, either way.", "The remaining notes are on the crystal's structure and ground state.", "The crystal lies 24 meV per atom above another structure of this formula, a measured one (COD 9008860) in space group P6_3mc."]}, "run_times": {"this_property": ["HSE06 single point with band energies (2 atoms, 6×6×6 k-mesh, bands at 1 k-point): 3 s on 16 vCPUs (AMD EPYC).", "r²SCAN single point with independent-particle optics, 2 runs (2 atoms, 9×9×9 k-mesh): 3 s (1 k-point for the optics, 5 empty bands) and 6 s (6 empty bands) on 4 vCPUs (Intel Xeon).", "Together these used 84 vCPU-seconds."]}}